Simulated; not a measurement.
{"material": "amorphous Si₆₄B₃₆ at 2.424 g/cm³", "family": "covalent amorphous films", "design": {"base": "B", "second": "Si", "second_percent": 64, "third": null, "third_percent": 0, "fourth": null, "fourth_percent": 0, "packing": 103}, "nominal_atomic_percent": {"B": 36.0, "Si": 64.0}, "method": "One cell of this glass, which learned potentials quenched from the melt and DFT then relaxed. One cell's values scatter about the glass's. Springs hindered gas molecules from forming while it was hot, and where there is Si they also hinder any O from bonding to C or H. The density is an input. So fast a quench leaves far more dangling bonds than a real film has, and the composition may really crystallise or unmix. VASP then calculated the cells in r²SCAN+rVV10 at one k-point, without spin. A cell counts as relaxed if no force is over 0.15 eV/Å. A learned potential proposes how the ions follow a strain or a field, and directions in which it slides are pinned. That can leave one cell's modulus a fifth too high. The moduli are Voigt's averages, an upper bound. Neighbours are counted within 0.4 Å of the sum of their covalent radii but not across four-membered rings, and their means are over the atoms other than hydrogen. The mean bond length averages each kind of bond's median, and leaves out bonds to hydrogen. The formation energy is from the elements' crystals and molecules, whose runs had their own cutoff and k-meshes, with no correction. The electrons' responses are plain r²SCAN's. The spectrum is of independent electrons on a finer mesh, with the empty bands raised by HSE06's shift. The index is at 633 nm, from ε∞ in a finite field, with that spectrum's dispersion. A defect's absorption can pull a cell's index below √ε∞.", "check_against_measurements": {"summary": "Against measurements on deposited films, at their measured densities, this method's mean error, and its root-mean-square error in a change, were: Young's modulus 15% high and 31% (9 cases, and 4 with no value); index 31% high and 76% (10 cases, and 7 with no value); dielectric constant κ 4% low and 23% (13 cases, and 1 with no value). Over amorphous materials of all sorts, they were 1% high and 2% for 50 bond lengths, and 1% high and 13% for 53 coordination numbers. The index did no better than predicting no change. No formation energy or thermal conductivity was compared.", "properties": {"Young's modulus": {"bar": "missed, with an error in a change of 31%, against a bar of 22% and 143% for predicting no change", "least_change_taken_as_resolved": "37%"}, "dielectric constant κ": {"bar": "missed, with an error in a change of 23%, against a bar of 15% and 40% for predicting no change", "least_change_taken_as_resolved": "27%"}, "mean bond length": {"bar": "missed, with an error in a change of 2.7% among films, against a bar of 2% and 22% for predicting no change", "least_change_taken_as_resolved": "4%"}, "mean coordination number": {"bar": "missed, with an error in a change of 13% (15% among films), against a bar of 10% and 69% for predicting no change", "least_change_taken_as_resolved": "17%"}}, "failed": {"refractive index": "an error in a change of 76%, against a bar of 3.5% and 18% for predicting no change"}}, "atoms_in_the_cell": {"B": 36, "Si": 64}, "density_g_per_cm3": 2.424, "youngs_modulus_gpa": 156.392, "mean_coordination": 4.5, "mean_bond_length_angstrom": 2.111, "formation_energy_ev_per_atom": 0.287, "pressure_gpa": 1.781, "bulk_modulus_gpa": 109.022, "shear_modulus_gpa": 62.015, "hse06_gap_between_levels_at_gamma_ev": 0.357, "failures": ["It gave no response to a field. Its ε∞ was very uneven or far too large, as a level in the gap can make it, and is left out."], "structure_from_the_learned_potential": {"cubic_cell_side_angstrom": 11.442, "positions_angstrom": {"B": [[7.574, 7.36, 3.218], [4.812, 0.768, 4.983], [5.477, 4.336, 2.82], [6.068, 7.704, 2.591], [7.943, 2.872, 2.662], [5.093, 1.499, 2.061], [7.07, 11.276, 9.835], [7.904, 10.58, 11.193], [8.291, 8.794, 4.094], [10.554, 0.828, 4.284], [5.498, 0.217, 3.404], [7.062, 9.55, 10.007], [6.093, 8.099, 5.664], [7.282, 7.882, 6.898], [7.462, 7.315, 1.477], [5.225, 7.191, 10.396], [0.71, 1.135, 4.708], [7.513, 8.983, 5.529], [4.345, 2.532, 4.766], [6.591, 8.452, 4.089], [5.523, 8.801, 10.624], [5.39, 7.741, 7.018], [6.875, 3.947, 1.707], [7.088, 4.22, 3.421], [4.059, 1.315, 3.507], [5.718, 2.155, 5.635], [4.272, 3.004, 2.966], [9.557, 9.333, 3.22], [2.48, 9.445, 10.822], [11.013, 2.48, 4.487], [6.534, 0.766, 4.838], [6.749, 2.156, 1.437], [5.305, 3.17, 1.493], [4.319, 0.641, 10.08], [1.25, 2.708, 4.318], [1.483, 4.727, 1.555]], "Si": [[4.192, 0.525, 0.581], [4.361, 3.693, 11.219], [4.36, 2.431, 9.206], [1.497, 4.642, 9.43], [9.916, 10.656, 11.034], [6.799, 6.114, 9.767], [7.427, 10.897, 6.047], [1.462, 0.103, 6.301], [10.219, 7.638, 9.333], [5.171, 9.655, 2.825], [0.644, 6.301, 6.489], [9.613, 4.53, 11.209], [9.543, 2.223, 10.863], [6.872, 9.063, 0.646], [7.879, 8.068, 8.824], [10.112, 5.107, 7.058], [8.035, 6.037, 6.471], [3.199, 6.342, 9.361], [10.56, 0.812, 9.316], [1.438, 8.667, 0.84], [10.226, 6.022, 3.109], [1.623, 1.345, 0.748], [10.668, 5.327, 9.318], [4.718, 6.215, 2.562], [2.328, 6.51, 1.495], [9.392, 7.879, 1.895], [9.687, 3.081, 5.888], [6.568, 4.761, 7.82], [2.526, 8.541, 9.024], [2.083, 0.912, 3.103], [1.569, 10.015, 2.788], [9.537, 11.251, 2.897], [2.69, 3.254, 5.645], [7.534, 1.163, 11.3], [4.231, 5.987, 0.106], [9.387, 1.394, 7.458], [2.039, 3.574, 0.03], [2.348, 2.955, 8.032], [0.548, 6.922, 4.257], [7.566, 5.476, 0.467], [2.842, 5.542, 5.961], [3.298, 9.252, 4.134], [2.942, 6.922, 4.02], [5.196, 10.414, 9.419], [7.296, 0.645, 8.067], [11.417, 9.809, 6.292], [3.641, 10.792, 5.906], [10.711, 0.947, 1.046], [1.289, 0.935, 8.513], [9.704, 11.254, 5.823], [4.306, 9.321, 7.591], [2.398, 11.361, 10.326], [2.305, 3.499, 2.813], [7.42, 0.885, 2.954], [10.679, 8.482, 0.011], [10.01, 2.625, 2.707], [10.986, 4.48, 1.629], [7.483, 2.775, 4.784], [0.487, 8.208, 7.866], [4.594, 6.009, 7.497], [11.326, 9.131, 4.078], [8.153, 5.711, 4.165], [6.023, 2.509, 7.583], [4.242, 9.657, 0.52]]}}, "structure_relaxed_by_dft": {"cubic_cell_side_angstrom": 11.442, "positions_angstrom": {"B": [[7.585, 7.427, 3.204], [4.81, 0.802, 5.012], [5.49, 4.37, 2.779], [6.06, 7.757, 2.558], [7.957, 2.913, 2.639], [5.116, 1.523, 2.089], [6.996, 11.255, 9.78], [7.837, 10.583, 11.172], [8.269, 8.751, 4.155], [10.558, 0.804, 4.381], [5.527, 0.265, 3.44], [7.056, 9.54, 9.973], [6.059, 8.087, 5.719], [7.319, 7.885, 6.886], [7.473, 7.333, 1.476], [5.268, 7.147, 10.426], [0.731, 1.144, 4.699], [7.44, 9.037, 5.527], [4.323, 2.531, 4.765], [6.534, 8.413, 4.11], [5.508, 8.766, 10.609], [5.283, 7.684, 7.01], [6.866, 3.985, 1.684], [7.104, 4.274, 3.403], [4.059, 1.32, 3.513], [5.705, 2.21, 5.641], [4.288, 3.037, 2.994], [9.532, 9.279, 3.237], [2.532, 9.392, 10.85], [10.99, 2.466, 4.474], [6.541, 0.818, 4.87], [6.773, 2.171, 1.454], [5.308, 3.178, 1.479], [4.504, 0.629, 10.041], [1.223, 2.742, 4.287], [1.466, 4.682, 1.5]], "Si": [[4.4, 0.481, 0.555], [4.343, 3.66, 11.193], [4.374, 2.443, 9.166], [1.418, 4.571, 9.401], [9.867, 10.693, 11.014], [6.848, 6.109, 9.737], [7.432, 10.946, 6.07], [1.461, 0.087, 6.33], [10.204, 7.618, 9.32], [5.194, 9.718, 2.884], [0.644, 6.295, 6.47], [9.579, 4.541, 11.214], [9.544, 2.248, 10.887], [6.845, 9.045, 0.62], [7.887, 8.074, 8.808], [10.104, 5.115, 7.027], [8.06, 6.069, 6.435], [3.063, 6.273, 9.349], [10.637, 0.877, 9.382], [1.406, 8.651, 0.837], [10.263, 6.061, 3.05], [1.573, 1.313, 0.754], [10.618, 5.292, 9.298], [4.72, 6.253, 2.471], [2.259, 6.489, 1.522], [9.422, 7.892, 1.822], [9.667, 3.106, 5.882], [6.615, 4.781, 7.798], [2.48, 8.514, 9.027], [2.103, 0.866, 3.096], [1.552, 9.982, 2.792], [9.542, 11.21, 2.971], [2.683, 3.242, 5.666], [7.531, 1.163, 11.3], [4.142, 5.962, 0.037], [9.476, 1.476, 7.533], [2.024, 3.505, 11.428], [2.323, 2.911, 8.023], [0.556, 6.943, 4.241], [7.55, 5.497, 0.459], [2.842, 5.531, 5.968], [3.291, 9.245, 4.121], [2.95, 6.921, 4.003], [5.192, 10.312, 9.332], [7.367, 0.749, 8.075], [11.418, 9.799, 6.294], [3.633, 10.795, 5.884], [10.679, 0.92, 1.078], [1.371, 0.855, 8.596], [9.692, 11.258, 5.969], [4.217, 9.282, 7.548], [2.521, 11.332, 10.45], [2.314, 3.461, 2.753], [7.446, 0.932, 3.017], [10.662, 8.523, 11.415], [10.011, 2.64, 2.655], [10.985, 4.489, 1.607], [7.444, 2.854, 4.788], [0.459, 8.193, 7.858], [4.575, 5.938, 7.567], [11.311, 9.134, 4.083], [8.222, 5.764, 4.134], [6.039, 2.56, 7.587], [4.305, 9.636, 0.579]]}}, "run_times": ["melt and quenches on learned NEPs in LAMMPS, and an anneal on PET-MAD-S 1.6, 6 runs (100 atoms): 5,330 to 5,554 s each on 4 vCPUs (AMD EPYC).", "r²SCAN+rVV10 relaxation in VASP, 6 runs (100 atoms): 430 to 584 s each on 16 vCPUs (AMD EPYC, Intel Xeon).", "r²SCAN response to a field in VASP, 2 runs (100 atoms): 1,564 to 6,594 s each on 16 vCPUs (AMD EPYC).", "r²SCAN+rVV10 force constants in VASP, 2 runs (100 atoms): 281 to 420 s each on 16 vCPUs (AMD EPYC, Intel Xeon).", "r²SCAN+rVV10 elastic constants in VASP, 6 runs (100 atoms): 489 to 862 s each on 16 vCPUs (AMD EPYC, Intel Xeon).", "HSE06 levels in VASP, 4 runs (100 atoms): 42 to 167 s each on 16 vCPUs (AMD EPYC, Intel Xeon).", "r²SCAN optical spectrum in VASP, 4 runs (100 atoms): 297 to 335 s each on 16 vCPUs (AMD EPYC).", "r²SCAN response to a field in VASP, with no result, 2 runs: 24 to 40 s each on 16 vCPUs (AMD EPYC, Intel Xeon)."]}